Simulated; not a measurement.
{"formula": "Sc6SnTe5", "space_group": "C2/m", "property": "Mössbauer parameters", "of": {"nucleus": "119Sn"}, "method": {"name": "r²SCAN+rVV10", "program": "dft", "known_error": "In our tests its isomer shifts missed 27 measured ones by 0.12 mm/s on average, and its splittings were typically a quarter off, and too large for tin(II)."}, "notes": ["The parameters are for atoms at rest. Velocities are for the γ ray of 23.87 keV. The splitting has the sign of eQVzz, for the excited level's tabulated quadrupole moment Q of −132 mb (Stone, IAEA, INDC(NDS)-0833, 2021).", "The isomer shift is against CaSnO₃ or SnO₂, from the density at the nucleus by a straight line that is fitted to the measured shifts of 27 sites. How well it ranks similar crystals hasn't been tested.", "Spin–orbit coupling is left out, which can move the gradients at and beside Sn and Te. In our tests it moved some heavy elements' by next to nothing, and Bi's in Bi₂Se₃ by over half."], "caution": "Some of these results are doubtful; see the notes after them.", "structure": {"cell": {"a": 7.178, "b": 12.454, "c": 7.187, "beta": 109.41}, "sites": [["Sc", "4i", 0.2394, 0, 0.755], ["Sc", "8j", 0.2411, 0.1614, 0.2419], ["Sn", "2a", 0, 0, 0], ["Te", "2d", 0, 0.5, 0.5], ["Te", "4g", 0, 0.3344, 0], ["Te", "4h", 0, 0.1705, 0.5]], "relaxed_in": "r²SCAN+rVV10", "starting_structure": "a calculated one from the Alexandria database"}, "values": {"sites": {"Sn": {"isomer_shift_mm_per_s": 1.86, "quadrupole_splitting_mm_per_s": 0.03}}}, "ground_state": {"method": "r²SCAN+rVV10", "program": "dft", "energy_above_hull_meV_per_atom": 52, "magnetic_order": "none"}, "notes_on_the_results": {"notes": ["At Sn, a coarser mesh of k-points changes the quadrupole splitting by 0.01 mm/s.", "So its gradient, in 10²¹ V/m², isn't given as a value: Vzz = −0.36 at 42° to its shortest bond (to Sc) and η = 0.31.", "By Löwdin's projections, Sn's valence shell holds 1.45 s and 3.55 p electrons, of which the p orbital along the axis of Vzz holds 1.19 electrons, and the two across it 1.18 each on average. These counts move charge from anions to cations, so they compare only between sites with like neighbours, and to about 0.03 electron. In our tests an imbalance of under 0.2 electron followed the gradient poorly. In a few test crystals an s electron was worth about +3.6 mm/s of shift, and a p electron −0.4."]}, "run_times": {"this_property": ["r²SCAN+rVV10 single point with electric field gradients, 2 runs (12 atoms): 12 s (288 k-points) and 33 s (600 k-points) on 16 vCPUs.", "r²SCAN+rVV10 single point (12 atoms, 288 k-points): 35 s on 16 vCPUs (AMD EPYC).", "Together these used 21 vCPU-minutes."]}}